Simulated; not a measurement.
{"formula": "NiTiO3", "space_group": "R-3", "property": "lattice thermal conductivity", "of": {"temperature_K": 600}, "method": {"name": "the phonons' Boltzmann equation with three-phonon, four-phonon and isotope scattering but none by spins, and wave-like tunnelling between branches, on forces from r²SCAN+U", "program": "The DFT code, phono3py 4.13 and FourPhonon 1.3, with our own scripts for the force constants"}, "notes": ["The conductivity is a mean over directions, for the perfect lattice as it is at 0 K, whether or not that survives to this temperature.", "The force constants were fitted to the forces in 70 randomly displaced supercells, with Born charges found by perturbation theory with PBEsol+U, on the crystal as relaxed in that.", "The forces are those of its antiferromagnetic order at 0 K. Heat that the spins carry is left out, and so is their scattering of phonons. In our test at 300 K, MnF₂, MnO and MnTe, and NiO and Fe₂O₃ with a U, came out at 0.7 to 1.4 times their measured conductivities, but Cr₂O₃ at 3.4 times.", "The strongest bonds set the cubic forces' share, which says little of a loosely held atom.", "The carriers' medians are weighted by the heat that each mode carries, and that of the free path needn't be the product of the other two. These medians follow whichever modes still carry the heat, so more scattering can raise them.", "Branches are counted from the lowest at each wavevector.", "The phonons' mesh has 1,089 wavevectors, and a listed mode's share of the heat is that of all its equivalent wavevectors together. The modes nearest Γ also stand for the longer waves that the mesh misses, so their shares, and those of the lowest frequencies, depend on the mesh.", "Tunnelling between branches is in the conductivity, and is left out of the shares of the heat and of the medians. Tunnelling isn't calculated again for any figure in grains, with one isotope or without four-phonon scattering.", "The grains' walls are taken to scatter every phonon.", "The heat capacity and the diffusivity too are the vibrations' alone.", "Wavevectors q are in the reciprocal axes of the conventional cell.", "The remaining notes are on the crystal's structure and ground state.", "In our tests on oxides of divalent Mn or Ni, the gap in r²SCAN with a U was mostly too narrow, by up to 1.8 eV.", "r²SCAN+U can choose the wrong magnetic order, or give one to a crystal that really has none."], "caution": "Some of these results are doubtful; see the notes after them.", "structure": {"cell": {"a": 5.042, "c": 13.797}, "sites": [["Ni", "6c", 0, 0, 0.1496], ["Ti", "6c", 0, 0, 0.356], ["O", "18f", 0.0157, 0.7015, 0.2533]], "relaxed_in": "r²SCAN+U (U = 2.4 eV on Ni and 1.4 eV on Ti)", "starting_structure": "a measured one from the Crystallography Open Database"}, "values": {"conductivity_W_per_m_K": 5.8, "conductivity_by_axis_W_per_m_K": {"a": 5.8, "b": 5.8, "c": 5.9}, "isotopically_pure_conductivity_W_per_m_K": 5.8, "conductivity_in_100_nm_grains_W_per_m_K": 4.3, "lattice_thermal_diffusivity_mm2_per_s": 1.5, "isochoric_heat_capacity_MJ_per_m3_K": 3.78, "heat_carriers": {"median_free_path_nm": 26, "median_speed_km_per_s": 4.1, "median_lifetime_ps": 4.9, "percent_of_heat_capacity_that_carries_half_the_heat": 0.46}, "frequency_below_which_heat_is_carried_cm-1": {"50%": 82, "90%": 232}, "percent_of_heat_by_frequency_cm-1": {"0 to 50": 21, "50 to 100": 39, "100 to 150": 20, "150 to 200": 6, "200 to 250": 6, "250 to 300": 3, "300 to 350": 1, "over 350": 4}, "percent_of_heat_by_branch": {"1": 23, "2": 32, "3": 28, "4": 2, "5": 1, "6": 2, "7 to 30": 13}, "modes_that_carry_the_most_heat": [{"branch": 3, "at": "q = (1/11, 0, 0)", "equivalent_wavevectors": 6, "frequency_cm-1": 58, "speed_km_per_s": 8.2, "lifetime_ps": 18, "percent_of_heat": 8.8}, {"branch": 2, "at": "q = (1/11, 0, 1/3)", "equivalent_wavevectors": 6, "frequency_cm-1": 47, "speed_km_per_s": 4.3, "lifetime_ps": 36, "percent_of_heat": 4.9}, {"branch": 1, "at": "q = (0, 1/11, 1/3)", "equivalent_wavevectors": 6, "frequency_cm-1": 46, "speed_km_per_s": 4.3, "lifetime_ps": 32, "percent_of_heat": 4.3}, {"branch": 1, "at": "q = (1/11, 0, 0)", "equivalent_wavevectors": 6, "frequency_cm-1": 28, "speed_km_per_s": 4.1, "lifetime_ps": 36, "percent_of_heat": 4.3}, {"branch": 3, "at": "q = (0, 0, 1/3)", "equivalent_wavevectors": 2, "frequency_cm-1": 60, "speed_km_per_s": 7.3, "lifetime_ps": 23, "percent_of_heat": 4.0}, {"branch": 2, "at": "q = (1/11, 0, 0)", "equivalent_wavevectors": 6, "frequency_cm-1": 31, "speed_km_per_s": 4.4, "lifetime_ps": 19, "percent_of_heat": 2.7}, {"branch": 3, "at": "q = (1/11, 0, 1/3)", "equivalent_wavevectors": 6, "frequency_cm-1": 82, "speed_km_per_s": 7.5, "lifetime_ps": 5.4, "percent_of_heat": 2.2}, {"branch": 2, "at": "q = (0, 1/11, 1/3)", "equivalent_wavevectors": 6, "frequency_cm-1": 47, "speed_km_per_s": 4.4, "lifetime_ps": 14, "percent_of_heat": 1.9}], "heat_capacity_weighted_anharmonic_linewidth_percent_of_frequency": 4.6, "cubic_forces_at_classical_thermal_displacements_percent_of_harmonic": 20, "four_phonon_percent_of_heat_carrying_phonons_scattering": 9, "tunnelling_percent_of_conductivity": 13}, "ground_state": {"method": "r²SCAN+U", "program": "dft", "energy_above_hull_meV_per_atom": 0, "magnetic_order": "antiferromagnetic"}, "notes_on_the_results": {"notes": ["The conductivity would be 8% higher without four-phonon scattering, and unchanged in the relaxation-time approximation.", "Our own correction for the longest sound waves, which phono3py's mesh samples poorly, gives 13% of the conductivity.", "At 600 K its phonons are strongly damped. Heat then also shifts their frequencies, which is left out, and can change the value by a third or more.", "A separate calculation of its harmonic spectrum, by frozen waves, found no imaginary mode at its own wavevectors."], "on_the_method": {"known_error": "In our test of r²SCAN near 300 K on 7 crystals with such strongly damped phonons, it was typically a factor of 1.4 from the measured value, and mostly too low. None of those was a metal or a magnet, or held hydrogen."}}, "run_times": {"this_property": ["Drawing of randomly displaced supercells: 1 s on 4 vCPUs (AMD EPYC).", "r²SCAN+U single point, 74 runs (spin-polarised): from 33 s (60 atoms, 6 k-points) to 5.5 min (100 atoms, 2×2×2 k-mesh) on 16 vCPUs, summing to 2.6 h.", "PBEsol+U single point (20 atoms, 49 k-points, spin-polarised): 14 s on 4 vCPUs (Intel Xeon).", "PBEsol+U single point (20 atoms, 242 k-points, spin-polarised): 32 s on 16 vCPUs (Intel Xeon).", "PBEsol+U relaxation (20 atoms, 49 k-points, spin-polarised, 7 steps): 14 s on 16 vCPUs (Intel Xeon).", "PBEsol+U single point with band energies, 3 runs (20 atoms, 242 k-points, spin-polarised): from 12 s (bands at 48 k-points) to 17 s (bands at 31 k-points) on 16 vCPUs, summing to 45 s.", "PBEsol+U DFPT permittivity and Born charges with their ground state (20 atoms, 49 k-points, 128-point k-mesh for the field's response in a reduced basis, spin-polarised): 3.0 min on 16 vCPUs (Intel Xeon).", "phono3py and FourPhonon, phonon Boltzmann transport with three-phonon scattering and randomly sampled four-phonon processes, after a fit of force constants to given forces (10 atoms, 1,089 three-phonon q-points): 3.9 min on 16 vCPUs (AMD EPYC).", "Together these used 44 vCPU-hours."]}}